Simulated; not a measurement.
{"subject": "A step of wet etching: the Si–O bond of SiH(CH₃)₂–OSiH₃, attacked in water by water, helped by H₃PO₄, with 3 further water molecules", "context": "The cluster is a free molecule that stands for one site of a silylated oxide or low-k film, with no lattice to hold it. The etchant is met in hot phosphoric acid. Clusters and etchants are crossed systematically, so this needn't be a workable etch, and one step's rate isn't a film's etch rate.", "cluster_smiles": "C[SiH:1](C)[O:2][SiH3]", "etchant_smiles": "[OH2:3].OP(O)(O)=O", "numbered_atoms": "1 is the centre, 2 leaves it, and 3 or an atom like it attacks. Protons on N, O, S and halogens are free to move, so the names are of the starting forms.", "total_charge": 0, "method": {"search": "A learned potential (OrbMol-v2), with a correction for the solvent that we fitted to DFT, searched at random for the complexes, intermediates and saddles, with protons passing directly or by way of the other molecules. It kept only paths on which the named etchant breaks the named bond, though a water may bind the centre too, and which leave the cluster's other bonds whole. So an attack by another of the molecules, on another bond or on a capping group may be faster. Most of that search ran on a quicker network that we taught to copy the potential, which then refined the lowest. All structures are closed shells, so no path by way of radicals, or of the solid's own electrons and holes, was searched.", "structures_and_vibrations": "B3LYP-D4 in PySCF, in a C-PCM continuum of water with SMD's radii (but at least 2 Å for metals), then converged the lowest candidates, followed each saddle downhill to both its ends by relaxations in short steps, and gave the vibrations, by differences of its forces. Its basis is def2-SVP on H to F, and def2-TZVP on heavier atoms without the main groups' f functions, with diffuse functions on N, chalcogens and halogens. Every structure, vibration and energy here is from DFT or beyond. ", "energies": "Final energies are single points by PySCF, in the def2-TZVPD basis with density fitting, in SMD's continuum of water at 25 °C, with SMD18's radii for Br and I and at least 2 Å for each metal. Elements past Kr have def2's scalar-relativistic core potentials, and there is no other relativity, no spin–orbit coupling and no counterpoise correction. The second continuum is C-PCM, with 1.2 times the van der Waals radii (1.32 Å for H, and at least 2.4 Å for metals) and no surface tensions. The values in a vacuum are on the same structures. There most ions with two or more negative charges don't bind their last electrons, which only the basis holds in. CCSD(T) is a composite estimate of its basis limit in a vacuum, with ωB97M-V's solvation energy added: Hartree–Fock in quadruple zeta, MP2's correlation extrapolated from triple and quadruple zeta (both by PySCF), and Psi4's DLPNO-CCSD(T) less its local MP2 in triple zeta, with its normal cut-offs, but for a tight one on pairs and looser ones on triples. The bases are jun-cc-pV(n+d)Z for H, B to F and Al to Cl, cc-pwCVnZ for the d block, and aug-cc-pwCVnZ less its highest diffuse shell for the heavier p block, with core potentials from Cu on. The d block's outer cores and the heavier p block's d shells are correlated, and other cores are frozen. On 14 small reactions of ours, the local approximation was 0.014 eV (0.6% of their mean size) from canonical CCSD(T) on average, and at most 0.04 eV (3%), and bound every complex a little too weakly.", "charges_and_bond_orders": "Charges, Wiberg's bond orders (both in intrinsic atomic orbitals) and frontier levels are ωB97M-V's in SMD. Atoms are numbered by their lines in that point's own structure, and angles are in degrees.", "free_energies": "A free energy adds to each method's energy the zero-point and thermal terms of a rigid rotor and harmonic oscillator, with Grimme's free-rotor entropy for soft modes, at 1 mol/L. Each state is the lowest arrangement that was found for it, with no symmetry number or entropy of conformers, so values are for one bond. Changes of conformer and of hydrogen bonds, the moves of protons away from an intermediate's centre or within the reactants' and products' complexes, and a metal's uptake of water are all taken to be fast.", "barriers_and_rates": "The barrier is the largest rise in free energy along the path, from the separate reactants, their complex, or any intermediate that is reached before that rise's top. B3LYP-D4, with estimated thermal terms, judges which minima off the path are so reached. But where such a minimum seemed deep enough to raise the barrier, and its way in lay within about 30 kJ/mol of that top, ωB97M-V at 25 °C settles it for all methods. Every method's barrier is along the path that is lowest by ωB97M-V, which needn't be its own lowest. Rates are Eyring's, with no tunnelling or recrossing. The continuum is that of pure water at 25 °C at every temperature, which is a rough stand-in for a hot or concentrated bath, and its own entropy is counted in the energy. Bringing molecules together costs a gas's entropy here, so a barrier from the separate reactants probably grows too fast with temperature, by roughly 15 kJ/mol in 100 K, and these rates give no reliable activation energy."}, "known_errors": "These calculations missed their check against measurements, in every method. On 31 measured rates of molecules in water, ωB97M-V's barriers are 13 kJ/mol (17%) off on average, which is over a hundredfold in rate. It orders 49 of 53 clearly different pairs of molecules' rates rightly, but its differences are about as far off as the measured ones are large. Against 19 etch rates of Si, Ge and their compounds, each taken as one site's barrier, it's 27 kJ/mol (30%) off, and orders only 16 of 21 clear pairs rightly, so it doesn't predict selectivities. Its 22 activation energies are 30 kJ/mol (51%) too low on average. No molecule tested an oxidation, fluoride's attack on Si, or any bond of Si or Ge but Si–O, and nothing tested HfO₂, ZrO₂, a low-k film or any III–V compound but AlN. For Si–O bonds, ωB97M-V's barriers are 13 kJ/mol (19%) too high on average for four methylsiloxanes with H₃O⁺ and OH⁻, but 30 (30%) too low against six etch rates of silica. Water's own path also runs in such a bath, so a barrier above water's doesn't mean that this etchant slows the step. In our own tests, three new searches in place of the one, with an earlier and less thorough way of following them up, moved 102 barriers by 4 kJ/mol (6%) on average, 13 of them by over 10, and by at most 26. Converging and vibrating the structures again in a triple-zeta basis on every atom moved 21 smaller cases' barriers by 1.2 kJ/mol (1.4%) on average, and by at most 4. The forces leave out the grid's response. Adding it, on a finer grid, moved 34 structures' free energies by 0.3 kJ/mol on average (0.4% of a typical barrier), and by at most 3.", "separate_reactants": {"about": "The zero of every level is the cluster alone at 1 mol/L, and the etchant together with its waters at 1 mol/L, each in the continuum.", "cluster": {"centre": "Si2", "centre's_charge": 1.42, "centre's_neighbours": [{"atoms": "Si2–O4", "group": "O(Si), which leaves", "length_ang": 1.663, "bond_order": 0.71, "charge": -1.01, "hydrogen_bonds_accepted": 0}, {"atoms": "Si2–C1", "group": "CH₃", "length_ang": 1.86, "bond_order": 0.84, "charge": -0.92, "angle_from_the_leaving_atom": 109}, {"atoms": "Si2–C3", "group": "CH₃", "length_ang": 1.86, "bond_order": 0.84, "charge": -0.92, "angle_from_the_leaving_atom": 110}, {"atoms": "Si2–H9", "group": "H", "length_ang": 1.488, "bond_order": 0.89, "charge": -0.2, "angle_from_the_leaving_atom": 105}], "highest_filled_eV": -10.394, "lowest_empty_eV": 1.067}, "etchant_with_its_waters": {"molecules": "H₃PO₄ + 4 H₂O", "highest_filled_eV": -11.133}}, "mechanism": "associative: the centre takes a new group, and the bond breaks afterwards", "lowest_path_found": [{"point": "the reactants' complex", "molecules": "Si₂C₂H₁₀O + H₃PO₄ + 4 H₂O", "free_energy_at_25_C_kJ_per_mol": {"ωB97M-V": 23.8, "PBE0-D3(BJ)": 19.3, "r²SCAN-D4": 19.8, "LC-ωPBE-D3(BJ)": 20.7, "ωB97M-V in C-PCM": 26.7}, "energy_without_thermal_terms_by_ωB97M-V_kJ_per_mol": -35.1, "centre": "Si2", "centre's_charge": 1.4, "centre's_neighbours": [{"atoms": "Si2–O4", "group": "O(Si), which leaves", "length_ang": 1.69, "bond_order": 0.67, "charge": -0.98, "hydrogen_bonds_accepted": 1}, {"atoms": "Si2–C1", "group": "CH₃", "length_ang": 1.856, "bond_order": 0.85, "charge": -0.91, "angle_from_the_leaving_atom": 109}, {"atoms": "Si2–C3", "group": "CH₃", "length_ang": 1.854, "bond_order": 0.87, "charge": -0.9, "angle_from_the_leaving_atom": 107}, {"atoms": "Si2–H18", "group": "H", "length_ang": 1.489, "bond_order": 0.89, "charge": -0.19, "angle_from_the_leaving_atom": 106}]}, {"point": "saddle 1", "what": "Between the two ends of its descents, Si2–O6 forms, H32 moves from O13 to O4 and H33 moves from O9 to O13.", "unstable_mode_per_cm": "444i", "that_mode_mostly_changes": ["O13–H32", "O4–H32"], "free_energy_at_25_C_kJ_per_mol": {"ωB97M-V": 94.3, "PBE0-D3(BJ)": 93.8, "r²SCAN-D4": 92.5, "LC-ωPBE-D3(BJ)": 91.5, "ωB97M-V in C-PCM": 106.5}, "energy_without_thermal_terms_by_ωB97M-V_kJ_per_mol": 37.0, "centre": "Si2", "centre's_charge": 1.33, "centre's_neighbours": [{"atoms": "Si2–O4", "group": "OH(Si), which leaves", "length_ang": 1.861, "bond_order": 0.46, "charge": -0.89, "hydrogen_bonds_accepted": 0}, {"atoms": "Si2–C1", "group": "CH₃", "length_ang": 1.864, "bond_order": 0.87, "charge": -0.89, "angle_from_the_leaving_atom": 98}, {"atoms": "Si2–C3", "group": "CH₃", "length_ang": 1.868, "bond_order": 0.86, "charge": -0.88, "angle_from_the_leaving_atom": 99}, {"atoms": "Si2–O6", "group": "OH₂", "length_ang": 2.183, "bond_order": 0.26, "charge": -0.73, "hydrogen_bonds_accepted": 0, "angle_from_the_leaving_atom": 168}, {"atoms": "Si2–H18", "group": "H", "length_ang": 1.47, "bond_order": 0.9, "charge": -0.18, "angle_from_the_leaving_atom": 90}], "other_changing_bonds": [{"atoms": "O4–H32", "length_ang": 1.159, "bond_order": 0.46}, {"atoms": "O9–H33", "length_ang": 1.523, "bond_order": 0.19}, {"atoms": "O13–H32", "length_ang": 1.262, "bond_order": 0.37}, {"atoms": "O13–H33", "length_ang": 1.028, "bond_order": 0.65}]}, {"point": "intermediate 1", "what": "an adduct", "molecules": "Si₂C₂H₁₃O₂⁺ + H₂PO₄⁻ + 3 H₂O", "free_energy_at_25_C_kJ_per_mol": {"ωB97M-V": 91.6, "PBE0-D3(BJ)": 92.5, "r²SCAN-D4": 91.7, "LC-ωPBE-D3(BJ)": 90.5, "ωB97M-V in C-PCM": 102.4}, "energy_without_thermal_terms_by_ωB97M-V_kJ_per_mol": 29.8, "centre": "Si2", "centre's_charge": 1.34, "centre's_neighbours": [{"atoms": "Si2–O4", "group": "OH(Si), which leaves", "length_ang": 1.952, "bond_order": 0.37, "charge": -0.85, "hydrogen_bonds_accepted": 0}, {"atoms": "Si2–C1", "group": "CH₃", "length_ang": 1.866, "bond_order": 0.87, "charge": -0.88, "angle_from_the_leaving_atom": 92}, {"atoms": "Si2–C3", "group": "CH₃", "length_ang": 1.864, "bond_order": 0.87, "charge": -0.88, "angle_from_the_leaving_atom": 92}, {"atoms": "Si2–O6", "group": "OH₂", "length_ang": 2.022, "bond_order": 0.34, "charge": -0.71, "hydrogen_bonds_accepted": 0, "angle_from_the_leaving_atom": 172}, {"atoms": "Si2–H18", "group": "H", "length_ang": 1.479, "bond_order": 0.89, "charge": -0.18, "angle_from_the_leaving_atom": 87}], "imaginary_modes_counted_as_real_per_cm": ["11i"]}, {"point": "saddle 2", "what": "Between the two ends of its descents, Si2–O4 breaks and H25 moves from O6 to O12.", "unstable_mode_per_cm": "296i", "that_mode_mostly_changes": ["O12–H25", "O6–H25"], "free_energy_at_25_C_kJ_per_mol": {"ωB97M-V": 91.3, "PBE0-D3(BJ)": 91.7, "r²SCAN-D4": 90.0, "LC-ωPBE-D3(BJ)": 90.6, "ωB97M-V in C-PCM": 103.0}, "energy_without_thermal_terms_by_ωB97M-V_kJ_per_mol": 37.1, "note": "By ωB97M-V, with the thermal terms, it lies under a neighbouring minimum, and so is no barrier from that side.", "centre": "Si2", "centre's_charge": 1.35, "centre's_neighbours": [{"atoms": "Si2–O4", "group": "OH(Si), which leaves", "length_ang": 2.306, "bond_order": 0.19, "charge": -0.87, "hydrogen_bonds_accepted": 0}, {"atoms": "Si2–C1", "group": "CH₃", "length_ang": 1.867, "bond_order": 0.87, "charge": -0.89, "angle_from_the_leaving_atom": 84}, {"atoms": "Si2–C3", "group": "CH₃", "length_ang": 1.863, "bond_order": 0.88, "charge": -0.88, "angle_from_the_leaving_atom": 84}, {"atoms": "Si2–O6", "group": "OH₂", "length_ang": 1.827, "bond_order": 0.5, "charge": -0.74, "hydrogen_bonds_accepted": 0, "angle_from_the_leaving_atom": 175}, {"atoms": "Si2–H18", "group": "H", "length_ang": 1.477, "bond_order": 0.9, "charge": -0.18, "angle_from_the_leaving_atom": 81}], "other_changing_bonds": [{"atoms": "O6–H25", "length_ang": 1.139, "bond_order": 0.49}, {"atoms": "O12–H25", "length_ang": 1.296, "bond_order": 0.34}]}, {"point": "the products' complex", "molecules": "H₃PO₄ + SiC₂H₈O + SiH₄O + 3 H₂O", "free_energy_at_25_C_kJ_per_mol": {"ωB97M-V": 35.0, "PBE0-D3(BJ)": 28.7, "r²SCAN-D4": 29.5, "LC-ωPBE-D3(BJ)": 33.5, "ωB97M-V in C-PCM": 38.2}, "energy_without_thermal_terms_by_ωB97M-V_kJ_per_mol": -23.6, "centre": "Si2", "centre's_charge": 1.42, "centre's_neighbours": [{"atoms": "Si2–O4", "group": "OH(Si), which leaves", "length_ang": 4.299, "bond_order": 0, "charge": -0.88, "hydrogen_bonds_accepted": 1}, {"atoms": "Si2–C1", "group": "CH₃", "length_ang": 1.861, "bond_order": 0.84, "charge": -0.91}, {"atoms": "Si2–C3", "group": "CH₃", "length_ang": 1.857, "bond_order": 0.86, "charge": -0.9}, {"atoms": "Si2–O12", "group": "OH", "length_ang": 1.681, "bond_order": 0.71, "charge": -0.87, "hydrogen_bonds_accepted": 1}, {"atoms": "Si2–H18", "group": "H", "length_ang": 1.491, "bond_order": 0.88, "charge": -0.2}]}], "barrier": {"at_25_C_kJ_per_mol": {"ωB97M-V": 94.3, "PBE0-D3(BJ)": 93.8, "r²SCAN-D4": 92.5, "LC-ωPBE-D3(BJ)": 91.5, "ωB97M-V in C-PCM": 106.5}, "range_over_the_methods_kJ_per_mol": 15.0, "that_range_as_percent_of_ωB97M-V's_barrier": 16, "by_ωB97M-V_it_runs": "from the separate reactants to saddle 1", "its_parts_by_ωB97M-V_kJ_per_mol": {"energy_in_a_vacuum": 37.6, "the_continuum": -0.6, "zero_point_energy": 1.9, "thermal_enthalpy": -0.2, "minus_T_times_entropy": 55.7}, "the_same_rise_by_the_structures'_B3LYP-D4_kJ_per_mol": 95.0}, "rates": [{"celsius": 25, "barrier_by_ωB97M-V_kJ_per_mol": 94.3, "log10_of_the_rate_per_second_with_1_mol_per_L_of_etchant": {"ωB97M-V": -3.7, "PBE0-D3(BJ)": -3.6, "r²SCAN-D4": -3.4, "LC-ωPBE-D3(BJ)": -3.2, "ωB97M-V in C-PCM": -5.9}, "log10_of_the_dilute_rate_constant_from_the_separate_reactants_by_ωB97M-V_L_per_mol_s": -3.7}, {"celsius": 80, "barrier_by_ωB97M-V_kJ_per_mol": 105.1, "log10_of_the_rate_per_second_with_1_mol_per_L_of_etchant": {"ωB97M-V": -2.7, "PBE0-D3(BJ)": -2.6, "r²SCAN-D4": -2.4, "LC-ωPBE-D3(BJ)": -2.3, "ωB97M-V in C-PCM": -4.5}}, {"celsius": 160, "barrier_by_ωB97M-V_kJ_per_mol": 120.8, "log10_of_the_rate_per_second_with_1_mol_per_L_of_etchant": {"ωB97M-V": -1.6, "PBE0-D3(BJ)": -1.6, "r²SCAN-D4": -1.4, "LC-ωPBE-D3(BJ)": -1.3, "ωB97M-V in C-PCM": -3.1}}], "net_reaction": {"about": "That bond's reaction with the neutral reagent, between separate molecules in the continuum with no explicit water, each at 1 mol/L but for water, which is pure. Against eight measured equilibria, ωB97M-V's net reactions are 28 kJ/mol (109%) too favourable for the four in which HF replaces a borate's OH, and 6 (47%) off on average for the rest.", "smiles": "C[SiH](C)O[SiH3] + O >> C[SiH](C)O + O[SiH3]", "free_energy_at_25_C_kJ_per_mol": {"ωB97M-V": 6.6, "PBE0-D3(BJ)": 7.6, "r²SCAN-D4": 6.0, "LC-ωPBE-D3(BJ)": 9.1, "CCSD(T)": 8.9, "ωB97M-V in C-PCM": 7.0}, "energy_without_thermal_terms_by_ωB97M-V_kJ_per_mol": 19.6}, "starts_in_the_search": 9260, "series": ["Si(CH₃)₂R–OSiH₃, in which what changes is the group R on the centre", "SiH(CH₃)₂–OSiH₃ with each etchant"], "structures_ang": {"the separate cluster": ["C -0.724 -1.777 -0.343", "Si -0.643 -0.204 0.646", "C 0.834 -0.171 1.776", "O -0.582 1.098 -0.388", "Si 0.259 1.811 -1.601", "H -0.810 -2.647 0.330", "H 0.189 -1.904 -0.949", "H -1.593 -1.780 -1.022", "H -1.894 -0.024 1.430", "H 0.782 -1.007 2.495", "H 1.769 -0.274 1.200", "H 0.881 0.771 2.347", "H 1.596 2.244 -1.122", "H -0.504 2.995 -2.063", "H 0.440 0.869 -2.735"], "the reactants' complex": ["C 1.412 -1.300 -1.985", "Si 0.209 -2.218 -0.910", "C -1.565 -1.862 -1.313", "O 0.455 -1.772 0.702", "Si 1.547 -2.200 1.882", "O 2.602 1.235 0.318", "O -0.408 2.264 2.366", "P -0.981 1.527 1.112", "O -1.315 0.039 1.530", "O -2.363 2.225 0.934", "O -0.085 1.565 -0.084", "O 2.011 1.595 2.932", "O -3.564 1.652 -1.251", "O -1.204 1.543 -2.584", "H 1.210 -0.219 -1.959", "H 1.324 -1.644 -3.029", "H 2.450 -1.471 -1.654", "H 0.484 -3.680 -0.969", "H -1.779 -0.786 -1.219", "H -2.243 -2.413 -0.643", "H -1.780 -2.165 -2.351", "H 1.553 -3.675 2.035", "H 2.904 -1.736 1.508", "H 1.107 -1.550 3.134", "H 2.886 0.359 0.018", "H 1.646 1.297 0.075", "H 0.554 2.017 2.625", "H -0.650 -0.640 1.226", "H -2.881 1.971 0.079", "H 2.371 1.430 2.020", "H 2.535 2.327 3.292", "H -3.963 0.768 -1.236", "H -2.781 1.581 -1.859", "H -0.717 1.559 -1.725", "H -0.980 2.380 -3.018"], "saddle 1": ["C -1.876 0.245 2.821", "Si -0.564 -0.061 1.533", "C 1.088 0.776 1.776", "O -1.247 1.052 0.207", "Si -1.316 2.728 0.091", "O 0.171 -1.702 2.770", "O 2.294 -1.301 -3.443", "P 1.600 -1.083 -2.000", "O 0.221 -1.671 -2.157", "O 1.519 0.497 -1.807", "O 2.490 -1.612 -0.918", "O 1.878 -3.057 1.250", "O -1.802 -0.163 -1.810", "O -0.292 1.713 -3.333", "H -2.763 -0.377 2.613", "H -2.196 1.298 2.811", "H -1.516 0.002 3.831", "H -0.693 -1.206 0.621", "H 1.095 1.820 1.428", "H 1.870 0.236 1.221", "H 1.366 0.771 2.841", "H -1.526 3.270 1.450", "H -0.054 3.251 -0.473", "H -2.452 3.052 -0.798", "H 0.833 -2.240 2.241", "H 0.620 -1.456 3.594", "H 3.227 -1.029 -3.472", "H -2.622 -0.677 -1.732", "H 0.874 0.962 -2.417", "H 1.499 -3.894 0.943", "H 2.067 -2.535 0.423", "H -1.546 0.461 -0.744", "H -1.027 -0.822 -1.963", "H -1.066 1.161 -3.115", "H -0.153 1.592 -4.285"], "intermediate 1": ["C 0.365 1.444 0.297", "Si -1.247 0.732 0.907", "C -1.749 -1.028 0.555", "O -2.205 1.383 -0.664", "Si -3.512 2.440 -0.673", "O -0.450 0.173 2.679", "O 2.742 -0.470 -1.346", "P 1.737 -1.688 -1.561", "O 1.348 -2.285 -0.238", "O 2.589 -2.780 -2.401", "O 0.661 -1.253 -2.510", "O 1.616 -1.366 2.204", "O -1.248 0.533 -2.813", "O 3.873 -0.272 1.045", "H 0.384 2.526 0.513", "H 0.462 1.320 -0.791", "H 1.236 0.983 0.780", "H -2.136 1.590 1.721", "H -1.211 -1.759 1.174", "H -1.574 -1.268 -0.503", "H -2.829 -1.137 0.748", "H -3.093 3.729 -0.080", "H -3.907 2.609 -2.088", "H -4.609 1.848 0.121", "H 0.354 -0.433 2.575", "H -0.170 0.905 3.254", "H 3.182 -0.413 -0.444", "H -0.516 -0.135 -2.654", "H 3.287 -3.210 -1.879", "H 1.731 -2.124 2.798", "H 1.479 -1.748 1.285", "H -1.825 1.019 -1.582", "H -1.914 0.069 -3.345", "H 3.145 -0.593 1.628", "H 4.004 0.658 1.287"], "saddle 2": ["C 0.252 1.487 0.131", "Si -1.098 0.751 1.189", "C -1.770 -0.960 0.889", "O -2.472 1.316 -0.574", "Si -3.360 2.713 -0.686", "O -0.130 0.328 2.680", "O 2.319 -3.311 -1.935", "P 1.360 -2.180 -1.285", "O 0.208 -1.922 -2.208", "O 2.246 -0.851 -1.267", "O 1.093 -2.668 0.110", "O 1.632 -1.301 2.268", "O -1.589 0.024 -2.668", "O 3.791 -0.290 0.896", "H 0.105 2.576 0.054", "H 0.232 1.074 -0.886", "H 1.246 1.302 0.562", "H -1.977 1.721 1.873", "H -1.653 -1.255 -0.162", "H -2.845 -0.974 1.126", "H -1.269 -1.708 1.520", "H -2.497 3.896 -0.444", "H -3.960 2.803 -2.038", "H -4.420 2.669 0.347", "H 0.709 -0.424 2.512", "H 0.230 1.074 3.191", "H 2.503 -3.166 -2.878", "H -0.901 -0.662 -2.451", "H 2.847 -0.728 -0.486", "H 2.447 -0.839 1.963", "H 1.371 -1.849 1.461", "H -2.142 0.846 -1.407", "H -1.166 0.614 -3.311", "H 4.022 0.653 0.914", "H 4.633 -0.761 1.000"], "the products' complex": ["C -1.071 0.957 2.431", "Si 0.553 1.735 1.963", "C 1.966 0.531 1.941", "O -0.249 -2.083 0.158", "Si -0.466 -2.896 1.589", "O 0.444 -2.483 -3.344", "O 0.433 0.868 -1.679", "P -1.044 0.571 -2.158", "O -0.871 -0.277 -3.458", "O -1.725 -0.305 -1.044", "O -1.861 1.784 -2.418", "O 0.462 2.368 0.408", "O -1.688 3.693 -0.451", "O 1.914 -1.490 -1.261", "H -1.339 0.163 1.716", "H -1.010 0.512 3.438", "H -1.882 1.703 2.433", "H 0.847 2.864 2.891", "H 2.903 1.026 1.638", "H 2.114 0.095 2.943", "H 1.763 -0.291 1.237", "H 0.354 -2.301 2.670", "H -1.905 -2.771 1.909", "H -0.099 -4.326 1.433", "H 1.092 -2.297 -2.625", "H -0.102 -3.214 -3.015", "H 1.644 -0.558 -1.407", "H -0.369 -1.170 -3.393", "H -1.820 3.077 -1.214", "H 0.493 1.452 -0.840", "H -0.314 2.954 0.177", "H -1.503 4.558 -0.849", "H -1.157 -1.005 -0.586", "H 0.651 -1.968 -0.250", "H 2.842 -1.476 -0.983"]}, "run_times": ["search by a learned potential (OrbMol-v2) plus a model of solvation (35 atoms): 870 s on 32 vCPUs (AMD EPYC).", "convergence of saddles, with the descents to their ends, by B3LYP-D4 in C-PCM water, in PySCF, 3 runs (35 atoms): 492 to 1,668 s each on 16 vCPUs (AMD EPYC, Intel Xeon).", "relaxation of the lowest candidates by B3LYP-D4 in C-PCM water, in PySCF, 4 runs (35 atoms): 62 to 635 s each on 16 vCPUs (AMD EPYC, Intel Xeon).", "vibrations by B3LYP-D4 in C-PCM water, in PySCF, 5 runs (35 atoms): 1,059 to 1,682 s each on 32 vCPUs (AMD EPYC, Intel Xeon).", "def2-TZVPD single points in PySCF, in four functionals in SMD water, and in ωB97M-V also in C-PCM and a vacuum, 6 runs (35 atoms): 922 to 1,241 s each on 8 vCPUs (AMD EPYC).", "search by a learned potential (OrbMol-v2) plus a model of solvation, 3 runs (12 to 20 atoms): 18 to 636 s each on 16 vCPUs (AMD EPYC, Intel Xeon).", "relaxation of the lowest candidates by B3LYP-D4 in C-PCM water, in PySCF, 4 runs (3 to 15 atoms): 17 to 148 s each on 4 vCPUs (AMD EPYC, Intel Xeon).", "vibrations by B3LYP-D4 in C-PCM water, in PySCF, 4 runs (3 to 15 atoms): 7 to 272 s each on 4 vCPUs (AMD EPYC).", "relaxation of the lowest candidates by B3LYP-D4 in C-PCM water, in PySCF (20 atoms): 182 s on 8 vCPUs (AMD EPYC).", "vibrations by B3LYP-D4 in C-PCM water, in PySCF (20 atoms): 343 s on 16 vCPUs (AMD EPYC).", "search by a learned potential (OrbMol-v2) plus a model of solvation, 2 runs (3 to 6 atoms): 10 to 18 s each on 4 vCPUs (AMD EPYC).", "def2-TZVPD single points in PySCF, in four functionals in SMD water, and in ωB97M-V also in C-PCM and a vacuum, 5 runs (3 to 20 atoms): 18 to 464 s each on 4 vCPUs (AMD EPYC, Intel Xeon)."]}